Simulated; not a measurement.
{"formula": "Na6UO6", "space_group": "R-3", "property": "electric field gradients and quadrupole couplings", "method": {"name": "r²SCAN", "program": "dft", "known_error": "In our tests on 74 crystals, 83 quadrupole couplings of various elements lay typically 10% from the measured ones, and within 25% four times in five, though small ones can be far off."}, "notes": ["The gradients are for atoms at rest. Vzz is the tensor's principal value of largest size. A coupling is the size of eQVzz/h, for the isotope's tabulated quadrupole moment Q (Stone, IAEA, INDC(NDS)-0833, 2021). The gradients are calculated with harder PAW data than usual, which can change the gradients at elements other than U by about a tenth.", "Spin–orbit coupling is left out, which can move the gradients at and beside U. In our tests it moved some heavy elements' by next to nothing, and Bi's in Bi₂Se₃ by over half.", "The remaining notes are on the crystal's structure and ground state.", "Where empty 5f levels set the gap, that in r²SCAN can be far narrower than a hybrid functional's, and we haven't tested it against measurement.", "With spin–orbit coupling a gap in r²SCAN is usually too narrow, so it needn't be nearer the real one than the gap without."], "caution": "Some of these results are doubtful; see the notes after them.", "structure": {"cell": {"a": 9.054, "c": 7.691}, "sites": [["Na", "18f", 0.0411, 0.2602, 0.6692], ["U", "3a", 0, 0, 0], ["O", "18f", 0.0486, 0.2091, 0.1592]], "relaxed_in": "r²SCAN", "starting_structure": "a guess, made by putting other elements into another crystal's structure, and relaxing or resizing it with learned potentials"}, "values": {"sites": {"Na": {"Vzz_1e21_V_per_m2": -1.56, "asymmetry": 0.84, "isotope": "23Na", "quadrupole_coupling_size_MHz": 3.93, "highest_NQR_line_MHz": 2.18}, "U": {"Vzz_1e21_V_per_m2": -3.6, "asymmetry": 0.0, "Vzz_axis": "along c"}, "O": {"Vzz_1e21_V_per_m2": -1.21, "asymmetry": 0.95, "isotope": "17O", "quadrupole_coupling_size_MHz": 0.752, "highest_NQR_line_MHz": 0.201}}}, "ground_state": {"method": "r²SCAN", "program": "dft", "energy_above_hull_meV_per_atom": 0, "magnetic_order": "none"}, "notes_on_the_results": {"notes": ["Where the asymmetry is near 1, Vzz's sign and axis say little."]}, "run_times": {"this_property": ["r²SCAN single point with electric field gradients (13 atoms, 208 k-points, 800 eV cutoff): 21 s on 4 vCPUs (AMD EPYC)."]}}